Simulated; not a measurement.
{"formula": "PaTaVO6", "space_group": "P-31c", "property": "effective masses", "method": {"name": "r²SCAN+U without spin–orbit coupling or phonons, as the bare bands' conductivity masses, averaged over each edge's carriers at 300 K", "program": "The DFT code and BoltzTraP2 26.3.1"}, "notes": ["A carrier's mass is the harmonic mean over directions.", "The distance to the next band is the least at one k-point, among the states within 0.1 eV of the edge.", "The moments are held in their order, which a real crystal may have lost at 300 K. Another order, even of nearly the same energy, can halve or double a heavy mass.", "Values are capped at 50 mₑ. A heavier mass is only rough, and the interpolation's noise can make it far too light.", "These masses can depend strongly on the U, and with the same U two codes differed by a quarter in one of our tests. Real carriers in such a crystal may hop as small polarons, which are left out.", "In reality an actinide's 5f bands are much changed by spin–orbit coupling and by correlation, which are left out, so the figures for any edge that is made of them are only a rough guide.", "Coordinates of k are in the reciprocal axes of the conventional cell.", "The remaining notes are on the crystal's structure and ground state.", "Few compounds of Pa have been made, so a missing competing phase is likelier than usual.", "In our tests on oxides, the gap in r²SCAN with a U missed measured ones by 0.5 eV on average, and was about as often too wide as too narrow.", "r²SCAN+U can choose the wrong magnetic order, or give one to a crystal that really has none."], "caution": "Some of these results are doubtful; see the notes after them.", "values": {"electron_mass_mₑ": 29, "electron_masses_by_direction_mₑ": {"in the ab plane": 21, "along c": "over 50"}, "electron_density_of_states_mass_mₑ": 32, "effective_density_of_conduction_states_at_300_K_per_cm3": 4.6e+21, "conduction_bottom_at": "L", "distance_to_the_next_conduction_band_of_its_spin_eV": 0.0, "hole_mass_mₑ": 30, "hole_masses_by_direction_mₑ": {"in the ab plane": 20, "along c": "over 50"}, "hole_density_of_states_mass_mₑ": 22, "effective_density_of_valence_states_at_300_K_per_cm3": 2.6e+21, "valence_top_at": "near k = (0.31, 0.31, 0.46)", "distance_to_the_next_valence_band_of_its_spin_eV": 0.0}, "structure": {"cell": {"a": 5.535, "c": 8.711}, "sites": [["Pa", "2c", "1/3", "2/3", 0.25], ["Ta", "2d", "2/3", "1/3", 0.25], ["V", "2b", 0, 0, 0], ["O", "12i", 0.0265, 0.3594, 0.6309]], "relaxed_in": "r²SCAN+U (U = 1 eV on V)", "starting_structure": "a calculated one from the Alexandria database"}, "ground_state": {"method": "r²SCAN+U", "program": "dft", "energy_above_hull_meV_per_atom": 160, "magnetic_order": "antiferromagnetic"}, "notes_on_the_results": {"notes": ["Electrons, whose edge lies at L: 20.6 mₑ in the ab plane and 130 along c, with a harmonic mean of 28.6. Their density-of-states mass, with all bands and valleys, is 32.2 mₑ. At the edge's own wavevector, the next band of its spin lies 0.03 eV higher. Among the states within 0.1 eV of the edge, that vertical distance falls to zero.", "Holes, whose edge lies at a point near k = (0.31, 0.31, 0.46): 20.3 mₑ in the ab plane and 800 along c, with a harmonic mean of 30.0. Their density-of-states mass, with all bands and valleys, is 22.1 mₑ. At the edge's own wavevector, the next band of its spin lies 0.13 eV lower. Among the states within 0.1 eV of the edge, that vertical distance falls to zero.", "HSE06 puts the conduction bottom near k = (0.25, 0, 0), so the electrons' masses may differ from these.", "The gap of these bands, 1.45 eV, is well under HSE06's, 2.53, but HSE06 can overstate the gaps of such compounds, so either may be the nearer.", "A check of the slopes at some points suggests that the interpolation makes the electrons about 10% too heavy."], "on_the_method": {"known_error": "We have no test on magnets or on bands as narrow as its electrons' and holes', whose masses depend strongly on the functional and the U, and whose real carriers often hop as small polarons."}}, "run_times": {"this_property": ["r²SCAN+U single point with band energies, 5 runs (18 atoms, 245 k-points, spin-polarised): from 12 s (bands at 1 k-point) to 84 s (bands at 320 k-points) on 16 vCPUs, summing to 3.4 min.", "BoltzTraP2, band interpolation and Boltzmann transport (18 atoms, 18 bands, 136 irreducible k-points): 8 s on 4 vCPUs (Intel Xeon).", "Together these used 55 vCPU-minutes."]}}